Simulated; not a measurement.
{"property": "hyperfine couplings of a paramagnetic defect, as ESR and ENDOR would see them", "host": "rock-salt MgO", "formula": "MgO", "defect": "a vacancy of Mg", "symbol": "v_Mg", "charge": 2, "spin_S": "2", "method": "Every coupling is calculated by DFT, and not measured, in the plane-wave PAW program VASP 6.6.1 (a patched build), with the tensors as in Szász, Hornos, Marsman and Gali (Phys. Rev. B 88, 075202). Each is under its method's name: the screened hybrid HSE06; DD-PBE0, an unscreened hybrid with a share of 1/ε∞ = 0.333 of exact exchange (with ε∞ from r²SCAN in our DFT code); the meta-GGA r²SCAN; or the GGA PBEsol. With less exact exchange a trapped carrier tends to spread further. The cell has 160 sites, on r²SCAN's lattice from our DFT code, with the Γ point alone, a cutoff of 405 eV and the PAW files Mg_pv and O. The starting structure and the spin came from an earlier search over sites, shapes and spins, in r²SCAN and HSE06 in our DFT code. HSE06 relaxed it at that spin, aiming at forces under 0.05 eV/Å. Each method was then made self-consistent at that one structure and spin, from HSE06's orbitals. The contact term includes VASP's perturbative term for the core's polarisation at O, which VASP finds with a GGA's potential in every method. It leaves out the frozen core's polarisation at Mg. No zero-field splitting is given, since this method can't give one for spins on heavier atoms or on separate anions. The calculation is scalar-relativistic, with no spin–orbit coupling, and so has no g shift and no orbital term. It has no vibrations either. Nuclear spins, moments and abundances are from EasySpin's table, after Stone (IAEA INDC(NDS)-0658 and 0650).", "lab_check": "For nuclei other than transition-metal guests' own, the method passed its check against 73 measured couplings of 45 centres: HSE06's median error in a coupling's size was 7%, with 65 within 30%. DD-PBE0's was 7%, r²SCAN's 10% and PBEsol's 19%. HSE06's median error in 16 measured quadrupole couplings' sizes was 8%, and 58 of 71 centres had the point group of their source's model. Signs weren't checked, and many of the measured values were read from abstracts or from others' tables. Another 8 measured centres have no finished calculation.", "known_error": "In tests in HSE06 on a few centres, the largest coupling of the atom with the most spin changed by up to 7% in a cell twice as large (5 centres, in SiC, AlN, Si₃N₄ and HfO₂), by up to 3% with a higher cutoff and finer grids (9 centres), and by under 1% when relaxed further (10). In the first two of those tests, weaker couplings changed by up to 11% and 6%. All of those were at the Γ point. For five more centres in smaller cells of InGaZnO₄, In₂O₃ and ZnO, three of them at a mean-value point, the higher cutoff and finer grids changed none by over 4%. In narrower gaps the spin reaches further, and the errors are larger: for Se⁺ in Si, in PBEsol, 512 sites on a mesh changed the nearest Si's coupling by about 20%, and a weaker one by over a factor of two. Each PAW file was tested on a few small radicals or free ions, against all-electron X2C in PySCF in the same functional, with the coupling's operator by our own code. Each isotope below has VASP's error in a for the worst test with s-like spin, and for the worst with pure p or d spin, whose a comes from polarisation alone, where there was such a test. Those errors are percentages of the all-electron HSE06 value, and a positive one lies on the side away from zero. With p or d spin, much of r²SCAN's and PBEsol's difference from HSE06 in a is this error in the core's treatment, so b and the atoms' spins compare the functionals more fairly. The field gradients weren't tested in that way. Quadrupole couplings of B, Zn, Ga, Ge and In may be somewhat off. Searching 61 defects again, with three times the random moves, found a lower state at 7 of their 183 stable charges (4%).", "definitions": "Couplings are for H = S·A·I, with the state's whole spin S, and include the sign of the isotope's magnetic moment. The isotropic part a is the contact term. The axial part b is half of the dipolar principal value of largest size, so an axial tensor has a + 2b along its axis and a − b across it. At g = 2, 28.0 MHz splits a line by 1 mT. Vzz is the electric field gradient's principal value of largest size, and η is |Vxx − Vyy|/|Vzz|. In the methods other than HSE06, b and Vzz are from the principal values whose axes lie nearest to HSE06's. An atom's spin is the net spin, in electrons, of all the space that is nearer to it than to any other atom, so a vacancy's is shared among its neighbours. The parts by angular momentum are those within its PAW sphere, which misses much of a diffuse orbital and can take in some of a neighbour's. Places are in Å from the defect's middle. They and the axes are in the Cartesian frame of the primitive cell below. A small v is a vacancy.", "notes": ["Another state, with Sz = 1, was relaxed too, and in HSE06 lies 0.09 eV above this one. That one has opposed spins, and so is a mixture of spin states, whose own energies usually lie further apart.", "DD-PBE0 gathers the spin more tightly, and has a force of 0.2 eV/Å at this structure. In a host that screens so weakly HSE06 can still spread a hole too far.", "In PBEsol a level is partly filled, or a filled one lies above an empty one, so there the state isn't a gapped ground state at this spin."], "structure_in_HSE06": {"in_words": "A 6-fold site of Mg is empty.", "atoms_as_element_x_y_z_spin": ["O -2.10 0.00 0.00 0.77", "O 2.10 0.00 0.00 0.77", "O 0.00 2.10 0.00 0.77", "O 0.00 -2.10 0.00 0.77", "O 0.01 0.00 2.16 0.22", "O -0.01 0.00 -2.17 0.22"]}, "spin_on_all_atoms_by_element": {"HSE06": {"Mg": -0.07, "O": 4.08}, "DD-PBE0": {"Mg": -0.06, "O": 4.06}, "r²SCAN": {"Mg": -0.09, "O": 4.09}, "PBEsol": {"Mg": -0.05, "O": 4.05}}, "isotopes": {"¹⁷O": {"I": "5/2", "γ/2π_MHz/T": -5.774, "Q_barn": -0.0256, "natural_abundance_percent": 0.038, "tests_on_radicals": {"with s-like spin": {"all_electron_a_in_HSE06_MHz": -275, "VASP's_error_percent": {"HSE06": 3, "r²SCAN": 15, "PBEsol": 6}}, "with pure p spin": {"all_electron_a_in_HSE06_MHz": -58.8, "VASP's_error_percent": {"HSE06": 5, "r²SCAN": 69, "PBEsol": 19}}, "VASP's_error_in_b_in_HSE06_percent": 2}}, "²⁵Mg": {"I": "5/2", "γ/2π_MHz/T": -2.608, "Q_barn": 0.199, "natural_abundance_percent": 10.0, "tests_on_radicals": {"with s-like spin": {"all_electron_a_in_HSE06_MHz": -177, "VASP's_error_percent": {"HSE06": 0, "r²SCAN": -6, "PBEsol": 0}}, "VASP's_error_in_b_in_HSE06_percent": 1}}}, "about_the_shells": "No symmetry was imposed on the runs. The approximate point group has those of the crystal's operations that keep the nearby atoms within 0.07 Å (0.2 Å in a flexible network, if its bonds match), and the main spins and their couplings within 15%, in HSE06 or on a mesh if one was run. Spins and tensors are averaged over it, since the supercell and its k-point often have less symmetry than the defect. Where they split like nuclei by more than that, the group found is too low. A shell is the nuclei of one element that lie about as far from the defect's middle and whose principal values match within about 5% of the largest, by symmetry or by chance. Its values are their mean, and its place, neighbours and axis are those of one of them. Only the defect's own atoms, those with the most spin and the most strongly coupled are given, and none that lies nearly as close to the defect's image in the next cell. The values are for one frozen structure, whose spin can be gathered on fewer atoms than ESR finds. A real centre that hops or tunnels between like distortions shows their average, and one on another of the host's sites may differ.", "approximate_point_group": "D4h", "shells": [{"nucleus": "¹⁷O", "count": 4, "role": "the one with the most spin in HSE06", "place_Å": "-2.10 0.00 0.00", "neighbours": "5 Mg at 2.13 to 2.25 Å", "spin_on_each_atom": {"HSE06": 0.767, "DD-PBE0": 0.827, "r²SCAN": 0.626, "PBEsol": 0.512}, "spin_in_its_sphere_in_HSE06": {"s": 0.011, "p": 0.616}, "isotropic_a_MHz": {"HSE06": -11.2, "DD-PBE0": -12.7, "r²SCAN": -19.5, "PBEsol": -6.19}, "core's_part_of_a_in_HSE06_MHz": 24.1, "axial_b_MHz": {"HSE06": -28.1, "DD-PBE0": -30.3, "r²SCAN": -22.3, "PBEsol": -15.4}, "principal_values_in_HSE06_MHz": [-67.4, 17.7, 16.1], "axis_of_b_in_HSE06": "1.00 0.00 0.00", "quadrupole_coupling_eQVzz/h_MHz": {"HSE06": -14.2, "DD-PBE0": -15.4, "r²SCAN": -10.8, "PBEsol": -7.02}, "η_in_HSE06": 0.05}, {"nucleus": "¹⁷O", "count": 2, "place_Å": "0.01 0.00 2.16", "from_the_nearest_atom_with_the_most_spin_Å": 3.0, "neighbours": "5 Mg at 2.07 to 2.10 Å", "spin_on_each_atom": {"HSE06": 0.221, "DD-PBE0": 0.173, "r²SCAN": 0.273, "PBEsol": 0.27}, "spin_in_its_sphere_in_HSE06": {"s": 0.005, "p": 0.194}, "isotropic_a_MHz": {"HSE06": -5.95, "DD-PBE0": -6.37, "r²SCAN": -8.97, "PBEsol": -3.37}, "core's_part_of_a_in_HSE06_MHz": 7.72, "axial_b_MHz": {"HSE06": -6.75, "DD-PBE0": -5.53, "r²SCAN": -7.23, "PBEsol": -6.16}, "principal_values_in_HSE06_MHz": [-19.5, 0.8, 0.8], "axis_of_b_in_HSE06": "0.00 0.00 1.00", "quadrupole_coupling_eQVzz/h_MHz": {"HSE06": -2.47, "DD-PBE0": -1.85, "r²SCAN": -2.71, "PBEsol": -2.07}, "η_in_HSE06": 0.0}, {"nucleus": "¹⁷O", "count": 8, "place_Å": "-4.18 0.00 2.07", "from_the_nearest_atom_with_the_most_spin_Å": 2.94, "neighbours": "6 Mg at 2.08 to 2.14 Å", "spin_on_each_atom": {"HSE06": 0.029, "DD-PBE0": 0.024, "r²SCAN": 0.038, "PBEsol": 0.042}, "spin_in_its_sphere_in_HSE06": {"p": 0.027}, "isotropic_a_MHz": {"HSE06": -0.52, "DD-PBE0": -0.62, "r²SCAN": -1.01, "PBEsol": -0.27}, "core's_part_of_a_in_HSE06_MHz": 1.08, "axial_b_MHz": {"HSE06": -1.35, "DD-PBE0": -1.16, "r²SCAN": -1.54, "PBEsol": -1.42}, "principal_values_in_HSE06_MHz": [-3.23, 0.84, 0.82], "axis_of_b_in_HSE06": "0.74 0.00 -0.68", "quadrupole_coupling_eQVzz/h_MHz": {"HSE06": -0.73, "DD-PBE0": -0.68, "r²SCAN": -0.71, "PBEsol": -0.58}, "η_in_HSE06": 0.53}, {"nucleus": "¹⁷O", "count": 8, "place_Å": "2.08 4.20 0.00", "from_the_nearest_atom_with_the_most_spin_Å": 2.95, "neighbours": "6 Mg at 2.06 to 2.14 Å", "spin_on_each_atom": {"HSE06": 0.027, "DD-PBE0": 0.022, "r²SCAN": 0.037, "PBEsol": 0.041}, "spin_in_its_sphere_in_HSE06": {"p": 0.025}, "isotropic_a_MHz": {"HSE06": -0.39, "DD-PBE0": -0.48, "r²SCAN": -0.92, "PBEsol": -0.21}, "core's_part_of_a_in_HSE06_MHz": 1.0, "axial_b_MHz": {"HSE06": -1.27, "DD-PBE0": -1.07, "r²SCAN": -1.57, "PBEsol": -1.48}, "principal_values_in_HSE06_MHz": [-2.93, 0.89, 0.86], "axis_of_b_in_HSE06": "0.69 0.72 0.00", "quadrupole_coupling_eQVzz/h_MHz": {"HSE06": -0.68, "DD-PBE0": -0.63, "r²SCAN": -0.71, "PBEsol": -0.58}, "η_in_HSE06": 0.58}, {"nucleus": "²⁵Mg", "count": 4, "place_Å": "-4.35 0.00 -0.01", "from_the_nearest_atom_with_the_most_spin_Å": 2.25, "neighbours": "6 O at 2.00 to 2.25 Å", "spin_on_each_atom": {"HSE06": 0.006, "DD-PBE0": 0.008, "r²SCAN": 0.004, "PBEsol": 0.005}, "spin_in_its_sphere_in_HSE06": {"s": -0.002, "p": 0.001, "d": 0.002}, "isotropic_a_MHz": {"HSE06": 1.45, "DD-PBE0": 1.36, "r²SCAN": 1.15, "PBEsol": 0.73}, "axial_b_MHz": {"HSE06": -0.2, "DD-PBE0": -0.23, "r²SCAN": -0.16, "PBEsol": -0.13}, "principal_values_in_HSE06_MHz": [1.65, 1.64, 1.05], "axis_of_b_in_HSE06": "1.00 0.00 0.00", "quadrupole_coupling_eQVzz/h_MHz": {"HSE06": 5.57, "DD-PBE0": 6.38, "r²SCAN": 3.85, "PBEsol": 2.26}, "η_in_HSE06": 0.17}, {"nucleus": "²⁵Mg", "count": 4, "place_Å": "-2.13 2.14 0.00", "from_the_nearest_atom_with_the_most_spin_Å": 2.13, "neighbours": "6 O at 2.06 to 2.13 Å", "spin_on_each_atom": {"HSE06": -0.009, "DD-PBE0": -0.009, "r²SCAN": -0.009, "PBEsol": -0.005}, "spin_in_its_sphere_in_HSE06": {"s": -0.002, "p": -0.002, "d": -0.001}, "isotropic_a_MHz": {"HSE06": 0.95, "DD-PBE0": 0.93, "r²SCAN": 0.94, "PBEsol": 0.96}, "axial_b_MHz": {"HSE06": 0.06, "DD-PBE0": 0.06, "r²SCAN": 0.04, "PBEsol": 0.06}, "principal_values_in_HSE06_MHz": [1.07, 0.93, 0.85], "axis_of_b_in_HSE06": "0.00 0.00 1.00", "quadrupole_coupling_eQVzz/h_MHz": {"HSE06": -3.07, "DD-PBE0": -3.52, "r²SCAN": -1.99, "PBEsol": -1.07}, "η_in_HSE06": 0.32}, {"nucleus": "²⁵Mg", "count": 8, "place_Å": "0.00 2.07 2.14", "from_the_nearest_atom_with_the_most_spin_Å": 2.14, "neighbours": "6 O at 2.07 to 2.14 Å", "spin_on_each_atom": {"HSE06": -0.007, "DD-PBE0": -0.007, "r²SCAN": -0.007, "PBEsol": -0.005}, "spin_in_its_sphere_in_HSE06": {"s": -0.001, "p": -0.002, "d": -0.001}, "isotropic_a_MHz": {"HSE06": 0.71, "DD-PBE0": 0.66, "r²SCAN": 0.74, "PBEsol": 0.75}, "axial_b_MHz": {"HSE06": -0.06, "DD-PBE0": -0.06, "r²SCAN": -0.04, "PBEsol": -0.03}, "principal_values_in_HSE06_MHz": [0.79, 0.74, 0.59], "axis_of_b_in_HSE06": "0.00 0.34 0.94", "quadrupole_coupling_eQVzz/h_MHz": {"HSE06": 2.7, "DD-PBE0": 3.19, "r²SCAN": 1.66, "PBEsol": 0.81}, "η_in_HSE06": 0.08}, {"nucleus": "²⁵Mg", "count": 2, "place_Å": "0.00 0.00 4.26", "from_the_nearest_atom_with_the_most_spin_Å": 4.74, "neighbours": "6 O at 2.06 to 2.11 Å", "spin_on_each_atom": {"HSE06": 0.002, "DD-PBE0": 0.002, "r²SCAN": 0.003, "PBEsol": 0.004}, "spin_in_its_sphere_in_HSE06": {"s": -0.001, "d": 0.001}, "isotropic_a_MHz": {"HSE06": 0.46, "DD-PBE0": 0.33, "r²SCAN": 0.45, "PBEsol": 0.34}, "axial_b_MHz": {"HSE06": -0.1, "DD-PBE0": -0.09, "r²SCAN": -0.11, "PBEsol": -0.1}, "principal_values_in_HSE06_MHz": [0.56, 0.56, 0.25], "axis_of_b_in_HSE06": "0.00 0.00 1.00", "quadrupole_coupling_eQVzz/h_MHz": {"HSE06": -1.39, "DD-PBE0": -1.69, "r²SCAN": -1.52, "PBEsol": -1.79}, "η_in_HSE06": 0.0}], "agreement_between_methods": {"about": "Each is against HSE06. The overlap is 1 − Σ|s − s′|/Σ(|s| + |s′|) over all atoms, and is 1 where their spins are the same. The counts and the mean are over the shells above that have a principal value of 5 MHz or more in HSE06, and the mean is of the changes' sizes, in the principal value whose axis lies nearest to that of HSE06's largest.", "DD-PBE0": {"overlap_of_the_atoms'_spins": 0.94, "shells_with_the_same_sign_of_a": "2 of 2", "same_strongest_shell": true, "mean_change_in_the_largest_principal_value_percent": 10}, "r²SCAN": {"overlap_of_the_atoms'_spins": 0.86, "shells_with_the_same_sign_of_a": "2 of 2", "same_strongest_shell": true, "mean_change_in_the_largest_principal_value_percent": 13}, "PBEsol": {"overlap_of_the_atoms'_spins": 0.75, "shells_with_the_same_sign_of_a": "2 of 2", "same_strongest_shell": true, "mean_change_in_the_largest_principal_value_percent": 32}}, "host_crystal": {"space_group": "Fm-3m", "primitive_cell_Å": ["2.1019 -2.1019 0.0000", "-2.1019 0.0000 -2.1019", "2.1019 2.1019 0.0000"], "supercell_matrix": [[1, 4, 5], [-1, -2, 3], [3, -2, -1]], "nearest_image_Å": 12.6}, "run_times": ["a rough start in PBEsol or PBEsol+U, an HSE06 relaxation, and the couplings in HSE06 and then in the three other methods, in VASP (159 atoms): 4,734 s on 16 vCPUs (AMD EPYC).", "a rough start in PBEsol or PBEsol+U and an HSE06 relaxation of the other state, in VASP (159 atoms): 2,488 s on 16 vCPUs (AMD EPYC)."]}